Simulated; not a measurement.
{"material": "amorphous SiO₂/largely crystalline HfO₂ with an oxide layer of 75% Ba and 25% Cs", "family": "dipole layers between amorphous silica and largely crystalline hafnia", "design": {"dopant": "Ba", "codopant": "Cs", "share": 25}, "added_cations_1e14_per_cm2": {"Ba": 5.44, "Cs": 1.81}, "method": "Learned potentials made this structure. NEP89 quenched the two films, and PET-MAD relaxed them, and then, with every mass set to 25 u, melted the middle of the stack at 5000 K, held it at 3200 K for 4.5 ps, cooled it to 1400 K in 9 ps and then to 100 K, and relaxed it. r²SCAN at 500 eV (PAW, Γ point, dipole correction) then relaxed it for up to 12 steps, towards 0.12 eV/Å. Atoms tagged 0 stayed where the potentials put them, and those tagged 2 moved as one body. The undoped stacks' and crystalline oxides' values were calculated beforehand in the DFT code, with the same PAW files. A threshold shift is the vacuum step of a blank, which is the same stack with a layer of HfO₂, less this stack's.", "check_against_measurements": "This method missed its check: for six elements, differences between mean shifts were 0.32 V off, where 0.25 was allowed and predicting no change gives 0.44. That supports a large change's direction, and not its size. The other quantities are unchecked. No measured shift was compared for Ba. No measured shift was compared for Cs.", "limits": "There is no silicon channel, gate metal or fixed charge, and the layer was put at the interface by hand. The potentials have no explicit long-range electrostatics. PET-MAD's energies favour large dipoles more than r²SCAN's do, so it probably exaggerates differences between layers. The slab's free faces can set its gap. The melt's height is fixed by an assumed volume for each oxide, which the added thickness mostly repeats.", "note": "This is one small glass. Its step scatters from glass to glass by 0.6 to 1.2 V, depending on the layer, so only the mean of many is a prediction. A state's shares are as the DFT code divides it among the atoms, and another division would give other shares.", "zero_of_the_shifts": "The blank only adds HfO₂ to HfO₂, which should shift nothing, yet its vacuum step lies 0.26 ± 0.05 V from that of the stack with no layer, for an unknown cause. So the zero of these shifts is unsure by about that much, and those from the blank were mostly more negative than the measured ones.", "threshold_shift_of_all_cells_V": {"mean": -1.542, "standard_error": 0.089, "cells": 127, "mean_from_the_stack_with_no_layer": -1.273}, "r2SCAN": {"vacuum_step_hafnia_less_silica_eV": 0.463, "slab_gap_eV": 3.647, "highest_filled_state_shares": {"O": 0.95, "Si": 0.0, "Hf": 0.05, "Ba": 0.0, "Cs": 0.0}, "lowest_empty_state_shares": {"O": 0.65, "Si": 0.17, "Hf": 0.02, "Ba": 0.11, "Cs": 0.05}, "threshold_shift_V": -2.369, "largest_force_left_eV_per_angstrom": 0.061, "dopants": {"Ba": {"effective_coordination_number": 5.43, "oxygen_bond_angstrom": 2.699, "share_of_its_oxygens_on_Si": 0.55, "share_of_its_oxygens_on_Hf": 0.58}, "Cs": {"effective_coordination_number": 6.03, "oxygen_bond_angstrom": 3.177, "share_of_its_oxygens_on_Si": 0.92, "share_of_its_oxygens_on_Hf": 0.17}}, "Si_O_Si_bridges": 41, "oxygens_on_one_Si": 14, "O_O_bonds": 0}, "structure_from_the_learned_potentials": {"cell_angstrom": [10.5, 10.5, 30.0], "elements": "O O O O O Si O Si O O O O Si O Si O Si O Si O O O O Si O Si Si Si O Si O O O Si O Si Si O Si Si O O Si O O Si O Si O O O O O O O Si Si O O O O Si O O O O O O Si O O Si O Hf O O O O Hf Hf O O Hf O O Hf O O Hf O Hf O O O O O Hf O Hf O O O O O O O Hf O O O Hf Hf Hf O O Hf O Hf Hf O O O Hf Hf Hf O O O O O O Hf Hf Hf O O Hf O O O O O O Hf Ba O O O Ba Ba Cs Ba Ba Cs O Ba O O O", "tags": "000101110101011001100000000101101110000000101101110011000101111110111101122221211211221121212222121122221221211221121212221111222112111211111212111111111111111", "positions_angstrom": [[1.98, 3.914, 7.952], [7.871, 2.614, 8.069], [5.545, 5.747, 6.574], [5.362, 7.62, 10.398], [4.013, 0.08, 5.993], [2.22, 2.384, 11.24], [5.434, 4.769, 10.686], [0.848, 5.021, 11.62], [9.98, 6.447, 5.192], [7.848, 3.857, 12.882], [4.756, 4.007, 8.341], [5.824, 2.118, 10.099], [0.583, 4.335, 8.681], [6.697, 9.891, 10.018], [2.421, 10.31, 12.45], [0.914, 9.46, 8.931], [7.845, 2.907, 6.454], [1.136, 3.408, 11.896], [2.025, 0.054, 9.554], [8.814, 4.104, 5.933], [8.344, 1.584, 5.619], [6.611, 7.559, 8.251], [1.002, 4.284, 5.538], [5.262, 9.753, 6.61], [1.362, 9.98, 6.417], [8.335, 0.04, 6.141], [10.143, 5.045, 6.032], [7.708, 1.458, 15.968], [5.351, 8.254, 5.986], [7.991, 4.26, 14.541], [8.063, 2.043, 17.479], [2.798, 0.661, 8.245], [9.779, 5.31, 11.936], [6.846, 0.912, 10.69], [2.84, 1.47, 12.433], [9.176, 7.733, 5.83], [5.084, 4.227, 6.772], [10.095, 8.07, 7.127], [2.203, 3.553, 6.364], [0.196, 9.522, 7.482], [6.27, 3.27, 6.204], [4.989, 9.603, 8.197], [0.063, 8.591, 21.095], [9.394, 0.018, 7.396], [8.421, 1.379, 10.257], [4.907, 3.476, 9.859], [2.123, 1.965, 6.059], [5.7, 6.278, 11.328], [6.85, 0.885, 12.269], [6.511, 4.505, 15.039], [6.756, 10.362, 6.481], [8.835, 9.25, 5.212], [0.831, 10.199, 12.604], [3.315, 9.648, 13.581], [10.26, 2.956, 8.854], [2.582, 0.539, 6.646], [6.294, 7.138, 6.703], [2.79, 9.866, 10.813], [7.734, 7.048, 6.022], [5.044, 6.381, 12.748], [8.283, 3.99, 10.273], [8.277, 4.842, 11.646], [7.376, 6.19, 11.487], [1.723, 6.054, 12.375], [1.394, 1.409, 10.233], [10.331, 5.324, 7.634], [3.447, 3.146, 10.519], [0.922, 5.17, 9.993], [8.746, 2.717, 9.386], [9.019, 5.469, 14.629], [3.7, 4.014, 5.955], [5.885, 8.676, 9.251], [4.797, 1.988, 21.075], [1.76, 7.344, 23.28], [5.257, 0.661, 24.808], [0.009, 0.974, 22.982], [5.256, 3.468, 24.746], [4.872, 4.806, 20.784], [8.76, 2.094, 23.276], [1.106, 0.819, 19.128], [9.885, 7.957, 15.42], [1.757, 0.661, 24.803], [3.354, 3.541, 20.599], [6.195, 1.443, 15.493], [5.261, 8.721, 24.754], [5.26, 7.345, 23.285], [0.418, 4.051, 15.95], [1.779, 4.697, 20.951], [3.51, 10.009, 24.38], [9.114, 7.818, 20.855], [0.011, 10.011, 24.378], [7.049, 3.546, 19.72], [3.509, 0.975, 22.988], [8.76, 5.908, 24.806], [5.254, 5.907, 24.808], [7.013, 8.753, 22.803], [10.338, 6.127, 16.122], [0.009, 6.227, 22.986], [9.517, 9.123, 17.009], [8.026, 8.779, 18.282], [1.758, 5.907, 24.801], [3.509, 6.228, 22.986], [1.756, 3.468, 24.741], [7.008, 6.229, 22.993], [6.961, 0.056, 20.299], [3.502, 3.497, 22.791], [0.006, 4.757, 24.37], [3.636, 3.296, 15.778], [0.009, 8.748, 22.8], [7.202, 6.339, 19.322], [9.865, 3.247, 17.418], [3.505, 4.758, 24.372], [5.258, 2.093, 23.279], [8.87, 2.244, 21.27], [9.889, 2.104, 19.161], [7.01, 10.011, 24.384], [5.762, 7.187, 21.187], [1.758, 2.093, 23.272], [2.294, 4.099, 16.912], [1.762, 8.719, 24.75], [8.758, 3.469, 24.744], [0.004, 3.499, 22.787], [9.186, 6.111, 19.092], [4.879, 0.45, 19.771], [0.057, 3.636, 20.705], [3.374, 4.202, 18.614], [7.007, 3.502, 22.793], [7.009, 0.978, 22.994], [8.761, 8.72, 24.758], [0.142, 4.567, 18.814], [5.53, 1.457, 18.308], [7.007, 4.758, 24.377], [7.835, 1.772, 19.659], [6.924, 8.495, 19.998], [0.506, 10.233, 17.544], [8.764, 0.662, 24.805], [6.78, 5.157, 20.975], [1.902, 6.043, 16.284], [1.372, 7.66, 21.103], [8.796, 5.082, 17.301], [1.366, 2.363, 17.606], [3.518, 8.751, 22.798], [10.286, 7.29, 17.881], [8.76, 7.347, 23.286], [3.719, 0.767, 16.438], [8.544, 2.758, 15.159], [9.01, 5.062, 20.85], [3.017, 0.331, 18.999], [5.864, 3.998, 17.484], [3.459, 6.969, 19.894], [9.833, 8.161, 11.054], [3.032, 7.13, 14.071], [9.455, 1.273, 13.021], [7.062, 7.99, 14.323], [5.154, 8.951, 19.268], [5.154, 2.844, 13.526], [0.185, 9.965, 20.325], [1.635, 2.125, 20.863], [8.57, 0.11, 15.712]]}, "structure_after_r2SCAN": {"cell_angstrom": [10.5, 10.5, 30.0], "elements": "O O O O O Si O Si O O O O Si O Si O Si O Si O O O O Si O Si Si Si O Si O O O Si O Si Si O Si Si O O Si O O Si O Si O O O O O O O Si Si O O O O Si O O O O O O Si O O Si O Hf O O O O Hf Hf O O Hf O O Hf O O Hf O Hf O O O O O Hf O Hf O O O O O O O Hf O O O Hf Hf Hf O O Hf O Hf Hf O O O Hf Hf Hf O O O O O O Hf Hf Hf O O Hf O O O O O O Hf Ba O O O Ba Ba Cs Ba Ba Cs O Ba O O O", "tags": "000101110101011001100000000101101110000000101101110011000101111110111101122221211211221121212222121122221221211221121212221111222112111211111212111111111111111", "positions_angstrom": [[1.98, 3.914, 7.952], [7.871, 2.614, 8.069], [5.545, 5.747, 6.574], [5.324, 7.68, 10.376], [4.013, 0.08, 5.993], [2.248, 2.391, 11.226], [5.449, 4.804, 10.638], [0.831, 5.014, 11.624], [9.98, 6.447, 5.192], [7.592, 4.048, 12.79], [4.756, 4.007, 8.341], [5.839, 2.132, 10.109], [0.583, 4.335, 8.681], [6.729, 9.92, 9.98], [2.444, 10.365, 12.455], [0.914, 9.46, 8.931], [7.845, 2.907, 6.454], [1.194, 3.419, 11.919], [2.009, 0.059, 9.556], [8.814, 4.104, 5.933], [8.344, 1.584, 5.619], [6.611, 7.559, 8.251], [1.002, 4.284, 5.538], [5.262, 9.753, 6.61], [1.362, 9.98, 6.417], [8.335, 0.04, 6.141], [10.143, 5.045, 6.032], [7.32, 1.855, 15.798], [5.351, 8.254, 5.986], [7.709, 4.605, 14.41], [7.624, 2.408, 17.314], [2.798, 0.661, 8.245], [9.75, 5.22, 11.918], [6.882, 0.932, 10.686], [2.934, 1.492, 12.392], [9.176, 7.733, 5.83], [5.084, 4.227, 6.772], [10.095, 8.07, 7.127], [2.203, 3.553, 6.364], [0.196, 9.522, 7.482], [6.27, 3.27, 6.204], [4.989, 9.603, 8.197], [-0.39, 8.968, 20.879], [9.394, 0.018, 7.396], [8.443, 1.423, 10.264], [4.927, 3.485, 9.857], [2.123, 1.965, 6.059], [5.704, 6.325, 11.264], [6.922, 0.834, 12.256], [6.241, 4.842, 14.941], [6.756, 10.362, 6.481], [8.835, 9.25, 5.212], [0.864, 10.393, 12.699], [3.345, 9.623, 13.529], [10.26, 2.956, 8.854], [2.582, 0.539, 6.646], [6.294, 7.138, 6.703], [2.747, 9.87, 10.825], [7.734, 7.048, 6.022], [5.01, 6.364, 12.669], [8.25, 4.046, 10.207], [8.216, 4.922, 11.57], [7.378, 6.298, 11.328], [1.666, 6.075, 12.395], [1.412, 1.436, 10.216], [10.331, 5.324, 7.634], [3.458, 3.187, 10.506], [0.932, 5.154, 9.998], [8.743, 2.75, 9.385], [8.707, 5.834, 14.372], [3.7, 4.014, 5.955], [5.906, 8.701, 9.24], [4.355, 2.336, 20.84], [1.302, 7.712, 23.057], [4.8, 1.028, 24.585], [-0.448, 1.342, 22.759], [4.799, 3.836, 24.523], [4.445, 5.162, 20.56], [8.303, 2.461, 23.052], [0.676, 1.196, 18.908], [9.47, 8.354, 15.176], [1.3, 1.029, 24.58], [2.914, 3.902, 20.404], [5.834, 1.837, 15.253], [4.804, 9.089, 24.531], [4.803, 7.713, 23.062], [0.038, 4.46, 15.743], [1.348, 5.072, 20.733], [3.053, 10.377, 24.156], [8.664, 8.202, 20.607], [-0.446, 10.379, 24.155], [6.641, 3.911, 19.524], [3.052, 1.343, 22.765], [8.302, 6.276, 24.582], [4.797, 6.275, 24.585], [6.556, 9.121, 22.58], [9.947, 6.526, 15.903], [-0.448, 6.595, 22.763], [9.1, 9.47, 16.803], [7.584, 9.14, 18.04], [1.3, 6.275, 24.578], [3.052, 6.596, 22.762], [1.298, 3.836, 24.518], [6.551, 6.596, 22.77], [6.52, 0.421, 20.057], [3.045, 3.865, 22.568], [-0.451, 5.125, 24.147], [3.26, 3.811, 15.539], [-0.448, 9.116, 22.577], [6.758, 6.694, 19.085], [9.456, 3.63, 17.195], [3.048, 5.126, 24.149], [4.801, 2.461, 23.056], [8.454, 2.611, 21.048], [9.481, 2.491, 18.937], [6.553, 10.379, 24.161], [5.331, 7.56, 20.95], [1.301, 2.46, 23.049], [1.886, 4.492, 16.724], [1.305, 9.087, 24.526], [8.3, 3.837, 24.521], [-0.453, 3.867, 22.564], [8.748, 6.492, 18.872], [4.45, 0.822, 19.526], [-0.375, 4.022, 20.493], [2.954, 4.572, 18.416], [6.55, 3.87, 22.57], [6.552, 1.346, 22.771], [8.304, 9.088, 24.534], [-0.286, 4.956, 18.598], [5.058, 1.848, 18.059], [6.55, 5.126, 24.154], [7.422, 2.142, 19.467], [6.478, 8.865, 19.757], [0.066, 10.618, 17.32], [8.307, 1.03, 24.582], [6.342, 5.538, 20.779], [1.528, 6.448, 16.123], [0.911, 8.029, 20.873], [8.391, 5.467, 17.06], [0.96, 2.73, 17.35], [3.06, 9.119, 22.575], [9.867, 7.675, 17.657], [8.303, 7.715, 23.062], [3.331, 1.194, 16.246], [8.268, 3.13, 15.08], [8.573, 5.45, 20.623], [2.587, 0.715, 18.755], [5.466, 4.454, 17.37], [3.019, 7.327, 19.709], [9.875, 8.224, 11.543], [3.034, 7.136, 14.097], [9.396, 1.434, 13.173], [6.388, 8.999, 13.936], [4.714, 9.317, 19.007], [4.816, 3.447, 13.424], [-0.249, 10.341, 20.099], [1.197, 2.499, 20.632], [8.196, 0.513, 15.516]]}, "run_times": ["melt and quench of 2 cells with the learned potential PET-MAD, 64 runs (159 atoms): 1,975 to 6,452 s each on 4 vCPUs (AMD EPYC, Intel Xeon).", "r²SCAN relaxation, 127 runs (159 atoms): 155 to 1,009 s each on 16 vCPUs (AMD EPYC, Intel Xeon).", "HSE06 single point, 4 runs (159 atoms): 439 to 896 s each on 16 vCPUs (AMD EPYC, Intel Xeon).", "r²SCAN relaxation (159 atoms): 468 s on 16 vCPUs (AMD EPYC)."]}